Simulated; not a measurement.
{"property": "XPS core-level shifts at a defect", "host": "4H-SiC", "formula": "SiC", "space_group": "P6_3mc", "defect": "S on a site of C next to S on a site of C", "symbol": "S_C–S_C(0)", "charge": 0, "series": ["Core-level shifts of S in 4H-SiC", "Core-level shifts of the host's atoms around a guest on a site of C next to S on a site of C in 4H-SiC"], "method": "Every value is calculated by DFT, and not measured, in the plane-wave PAW program VASP 6.6.1. The cell has 160 sites, on a lattice from r²SCAN in our DFT code, with one mean-value k-point, a cutoff of 410 eV and the PAW files C, S_GW and Si_GW. The start is the lowest state of this charge in an earlier search of many sites, shapes and spins, in r²SCAN and HSE06. Its relaxation is in the meta-GGA r²SCAN, as a closed shell. That state's bonds, charges and core levels are used to choose at most three atoms, within 5.5 Å of the defect. On that structure, r²SCAN, the screened hybrid HSE06 and the GGA PBEsol give each one's binding energy as the difference of two total energies (ΔSCF), without and with a whole core hole. Its electron leaves the cell, the valence electrons relax, and the atoms and the other core electrons are held. The hole has no spin, and there is no spin–orbit coupling. Such an energy holds a constant of the PAW file, so only its shift is given, from a reference in the same supercell. Our own code aligns each cell with the perfect one by its far atoms' core levels, and takes out the potential of a charged defect's images, as Kumagai and Oba's point charges (Phys. Rev. B 89, 195205) in the crystal's calculated static permittivity. Bader charges are from critic2, with the smooth valence density summed in the whole density's basins, so they can differ from all-electron ones. The warm-ups start from neutral atoms' density, which in a charged cell draws a harmless warning from VASP's mixer (BRMIX).", "definitions": "A positive shift is to a higher binding energy. It's that between two peaks of one sample, with one Fermi level, in the limit of few defects. A defect that moves the Fermi level also moves all the peaks together, which isn't counted. A charged defect's own potential is counted, with no screening by free carriers or by a nearby defect of the other sign. The initial-state part is from the Kohn–Sham core level in the ground state, and the screening part is the rest, which is negative where the electrons screen the hole better than at the reference. The final state is the one that an SCF with a closed shell reached, and there are no satellites, widths or intensities. Few atoms lie beside a dilute defect, so a shift doesn't show that its peak could be seen. A small v is a vacancy.", "lab_check": "This method missed its lab check, whose mark was a mean miss of 25%. On 36 shifts of a host's atom with one or two known bonds changed, r²SCAN's mean miss was 0.63 eV, or 56% of the measured shifts' mean size (59% in HSE06 and 52% in PBEsol). Of the 34 that were measured at 0.3 eV or more, it gave 33 the right sign and 1 almost no shift, but it gave the smaller shift of Si–H in silicon the wrong sign. All are lines of O, C, Si, Ge or As, so no metal's line was checked, and none was measured at a lone defect in a bulk crystal. They are of the same bond at a surface, at an interface or in a film, where its strain, screening and charge differ. Our shift was too large in 13 of the 14 where our defect was charged (mostly O–H), and too small in 15 of the 22 where it was neutral. On 6 shifts between two forms of a guest, mostly in heavily doped or implanted samples, r²SCAN's mean miss was 2.55 eV (89%), with every sign right. Most of that miss is from two shifts in SiO₂ between forms of opposite charge, which it made about 2.5 times too large.", "known_error": "In our tests in r²SCAN, a cell about twice as large moved 35 shifts at 16 charged defects by a mean 0.02 eV (1.5% of their mean size) and at most 0.08, and 12 shifts at 6 neutral ones by a mean 0.04 eV (6%) and at most 0.15, at a deep defect in silicon. A cutoff of 600 eV with harder PAW files for the light elements moved 20 shifts by a mean 0.01 eV (0.7%). Like atoms' core levels in the perfect cells differ by up to 0.04 eV, and mostly by under 0.01, so a shift of under 0.1 eV means little. Searching 61 defects again, with three times the random moves, found a lower state at 7 of their 183 stable charges (4%).", "notes": ["In our tests on a few gas molecules, the frozen core of this PAW file for S made S 2p shifts about 6% larger than all-electron ΔSCF's in PySCF.", "In our tests on a few gas molecules, the frozen core of this PAW file for Si made Si 2p shifts about 10% larger than all-electron ΔSCF's in PySCF with bonds to F or Cl, and about 20% with bonds to O."], "lines": [{"line": "S 2p", "atom": "S1", "which": "the defect's own S", "neighbours_in_r²SCAN": "4 Si at 2.17 to 2.54 Å", "Bader_charge_in_r²SCAN_e": -1.52, "against": "the line of S_C(+2) in the same crystal", "shift_eV": {"r²SCAN": -1.52, "HSE06": -1.54, "PBEsol": -1.44}, "agreement_between_methods": "The three methods agree on the sign. They span 0.10 eV, or 7% of their mean size.", "parts_in_r²SCAN_eV": {"initial_state": -1.46, "screening": -0.06}, "alignment_and_images_included_in_r²SCAN_eV": -0.56, "reference_sites_in_r²SCAN": [{"neighbours": "4 Si at 2.18 to 2.19 Å", "Bader_charge_e": -1.59}]}, {"line": "S 2p", "atom": "S2", "which": "the defect's own S", "neighbours_in_r²SCAN": "4 Si at 2.12 to 2.43 Å", "Bader_charge_in_r²SCAN_e": -1.58, "against": "the line of S_C(+2) in the same crystal", "shift_eV": {"r²SCAN": -1.52, "HSE06": -1.54, "PBEsol": -1.4}, "agreement_between_methods": "The three methods agree on the sign. They span 0.14 eV, or 9% of their mean size.", "parts_in_r²SCAN_eV": {"initial_state": -1.37, "screening": -0.15}, "alignment_and_images_included_in_r²SCAN_eV": -0.56, "reference_sites_in_r²SCAN": [{"neighbours": "4 Si at 2.18 to 2.19 Å", "Bader_charge_e": -1.59}]}, {"line": "Si 2p", "atom": "Si3", "which": "the Si whose bonds the defect changes most, or one of several such, which is on or near a site of its own, 2.1 Å from the nearest part of the defect", "neighbours_in_r²SCAN": "2 C at 1.81 Å, 2 S at 2.12 to 2.54 Å and 2 Si at 2.43 to 2.44 Å", "Bader_charge_in_r²SCAN_e": 1.91, "against": "the line of Si on the same kind of site in the perfect crystal", "shift_eV": {"r²SCAN": -0.79, "HSE06": -0.82, "PBEsol": -0.65}, "shift_from_the_mean_line_of_all_its_sites_eV": {"r²SCAN": -0.77, "HSE06": -0.8, "PBEsol": -0.63}, "agreement_between_methods": "The three methods agree on the sign. They span 0.17 eV, or 23% of their mean size.", "parts_in_r²SCAN_eV": {"initial_state": -0.3, "screening": -0.49}, "alignment_and_images_included_in_r²SCAN_eV": 0.19, "reference_sites_in_r²SCAN": [{"share": 0.5, "neighbours": "4 C at 1.88 to 1.89 Å", "Bader_charge_e": 2.74, "shift_from_the_mean_eV": -0.02}, {"is_this_atom's": true, "share": 0.5, "neighbours": "4 C at 1.89 to 1.90 Å", "Bader_charge_e": 2.73, "shift_from_the_mean_eV": 0.02}]}], "structure_in_r²SCAN": {"shape": "One S lies on a 4-fold site of C, with 4 Si at 2.17 to 2.54 Å. One S lies on a 4-fold site of C, with 4 Si at 2.12 to 2.43 Å. Those two atoms are 3.02 Å apart. Of the host's other atoms, these have drawn together: Si–Si from 3.08 to 2.55 Å, Si–Si from 3.08 to 2.52 Å, Si–Si from 3.08 to 2.54 Å, Si–Si from 3.08 to 2.43 Å and Si–Si from 3.08 to 2.44 Å. The site of C that holds S is of kind 2 of 2, which has 4 Si at 1.89 Å in the perfect crystal. The site of C that holds S is of kind 1 of 2, which has 4 Si at 1.88 to 1.90 Å in the perfect crystal.", "largest_force_eV_per_Å": 0.02, "triplet_above_the_closed_shell_at_this_structure_and_k_point_eV": 0.8, "nearest_and_most_shifted_atoms": {"columns": "atom, x, y and z (Å from the defect's middle), Bader charge (e), and initial-state shift (eV; C 1s, S 2p and Si 2p) from its own site in the perfect crystal, or for one of the defect's own atoms from its reference", "rows": ["S1 0.006 -0.795 -1.285 -1.52 -1.46", "S2 -0.006 0.795 1.285 -1.58 -1.37", "Si3 0.001 1.665 -0.643 +1.91 -0.30", "Si4 0.006 -0.875 -3.449 +2.73 +0.62", "Si5 1.751 -1.880 -0.590 +2.72 +0.50", "Si6 -1.742 -1.879 -0.589 +2.72 +0.53", "Si7 -1.742 1.916 1.953 +2.71 +0.57", "Si8 1.739 1.914 1.952 +2.71 +0.59", "Si9 0.003 -1.496 2.093 +1.99 -0.36", "C10 0.002 -0.845 3.830 -2.79 -0.07", "C11 -1.626 -1.802 1.230 -2.79 +0.12", "C12 1.628 -1.794 1.227 -2.79 +0.11", "C13 1.656 1.826 -1.367 -2.80 -0.02", "C14 -1.651 1.823 -1.377 -2.81 +0.01", "C15 1.563 0.020 -3.845 -2.74 +0.25", "C16 -3.109 0.903 1.227 -2.74 +0.27", "C17 0.008 -2.671 -3.835 -2.74 +0.28"]}, "references": {"S_C(+2)": "One S lies on a 4-fold site of C, with 4 Si at 2.18 to 2.19 Å. The site of C that holds S is of kind 1 of 2, which has 4 Si at 1.88 to 1.90 Å in the perfect crystal."}, "primitive_cell_Å": ["3.0779 0.0000 0.0000", "-1.5390 2.6655 0.0000", "0.0000 0.0000 10.0772"], "supercell_matrix": [[0, 4, 0], [2, -1, -1], [-5, -2, 0]], "nearest_image_Å": 12.3}, "run_times": ["r²SCAN relaxation in VASP, with core levels and a triplet's single point, 2 runs (160 atoms): 292 to 457 s each on 16 vCPUs (AMD EPYC, Intel Xeon).", "r²SCAN relaxation of the perfect cell in VASP, with core levels and Bader charges (160 atoms): 369 s on 16 vCPUs (AMD EPYC).", "r²SCAN single point in VASP, and its Bader charges in critic2, 3 runs (160 atoms): 182 to 278 s each on 16 vCPUs (AMD EPYC, Intel Xeon).", "r²SCAN single points without a core hole and with each, in VASP, from a semilocal warm-up, 4 runs (160 atoms): 341 to 752 s each on 16 vCPUs (AMD EPYC, Intel Xeon).", "HSE06 single point without a core hole, in VASP, from a semilocal warm-up, 3 runs (160 atoms): 596 to 710 s each on 16 vCPUs (AMD EPYC, Intel Xeon).", "HSE06 single point with a core hole, in VASP, from a semilocal warm-up, 8 runs (160 atoms): 397 to 901 s each on 16 vCPUs (AMD EPYC, Intel Xeon).", "PBEsol single points without a core hole and with each, in VASP, from a semilocal warm-up, 4 runs (160 atoms): 191 to 299 s each on 16 vCPUs (AMD EPYC).", "PBEsol single point without a core hole, in VASP, from a semilocal warm-up (160 atoms): 72 s on 16 vCPUs (AMD EPYC)."]}